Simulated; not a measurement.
{"material": "amorphous ZnSnO₃", "defect": "Ti in place of Sn", "method": "These results are calculated by density functional theory, in the hybrid HSE06 unless a key names another functional. The film is modelled by 6 periodic cells, with no surface, which were chosen from 8 for a low energy and a wide gap. First the learned potential PET-MAD-S 1.6 quenched them from the melt at about 60 K/ps, with springs to keep hot anions from pairing. r²SCAN then aged each by keeping whichever of over 100 local disturbances lowered it, and r²SCAN+rVV10 relaxed it to zero stress. Plain r²SCAN then relaxed its atoms once more. Each site is a random Sn atom of a cell. The film only relaxes about the defect, and isn't melted or annealed with it, so an impurity that was there during growth may be bonded otherwise. Our plane-wave PAW DFT code relaxed each charge at fixed volume and spin, first in r²SCAN (500 eV) from distorted starts and from the neighbouring charges' structures, and then in HSE06 (450 eV) from the best of those, at the k-point (¼, ¼, ¼), with Γ too for the band edges. Spin–orbit coupling and zero-point motion are left out. Charged cells have Kumagai and Oba's correction, and vertical levels that of Gake et al., both in our own code, with the film's dielectric constants from perturbation theory in r²SCAN, at Γ in one to three of its cells.", "known_error": "In our tests, mostly on vacancies, H and main-group guests in oxides and nitrides, a site's thermodynamic level in HSE06 moved by 0.05 eV in VASP at the same structures (root mean square), by 0.2 in a cell four times as large, and by 0.2 with 60% more starts, which moved a mean of six sites by 0.1. Most hardly moved, and a few by 1 eV or more. Those starts moved HSE06's vertical levels by 0.4 eV, and formation energies in both HSE06 and r²SCAN by 0.2, apart from two sites in Si₃N₄. Where we compared them, HSE06's gaps of such cells lay from about 1.5 eV under measured ones (SiO₂ and AlN) to about 1 over (Nb₂O₅), so whether a level near an edge is in a real film's gap isn't settled.", "check_against_measurements": "In HSE06, eleven vertical levels in amorphous oxides were 0.9 eV from measured absorption, photoemission and detrapping energies (root mean square), which misses our bar of 0.6, though an absorption also has the attraction that these leave out. The error in a change was 1.2 eV, against 2.1 for predicting none. HSE06's thermodynamic levels in two silicate glasses failed against redox potentials in melts: under 80% of pairs were in order, and changes were worse than predicting none. A melt compensates each charge and these cells don't, and the errors follow the defect's charge, by about 1 eV for each unit.", "definitions": "A level is the Fermi level at which two relaxed charges are equal in energy, whatever barrier lies between them. A vertical level keeps the atoms of its first charge, and has no attraction between electron and hole. Each method's edges are its own highest filled and lowest empty levels of the same cell with nothing added. They can be tail states, and they and the film's own traps can lie on the miscoordinated atoms that a fast quench leaves. U is the level at which a charge gains an electron less that at which it loses one. It is given only at sites where every carrier is on or beside the defect, and the spin on the Ti changes in both steps with no bond between anions made or broken, so its mean needn't be the difference of the mean levels. A carrier counts as spread if under about half of it lies in a sphere of 15 atoms' volume. So small a cell can't hold a shallow, hydrogen-like state. A state with no unpaired electron is spin-restricted. Each method has its own state of each charge, which is the lowest that it found, except that one with a spread carrier has to be 0.7 eV lower to count, and one with a carrier trapped elsewhere 0.5 eV. Charges that weren't tried can be lower, as the film itself can trap further carriers. A bond is any contact within 0.45 Å of the covalent radii's sum that no third atom bridges at over 80°. Formation energies have the Fermi level at the method's own valence edge, and exchange atoms with ω-Ti and grey Sn. They leave out what the glass itself gained, where undoing the defect shows a gain. If the Ti held all the change, its formal valence would be the charge plus 4. An atom's spin or share is that in its Voronoi cell.", "charges_tried": ["+1", "0", "−1", "−2"], "site": "2 of 6", "place_angstrom": [7.09, 3.52, 8.0], "bonds_of_the_Sn_that_was_there_in_r2scan": "O at 1.95, O at 1.99, O at 1.99, O at 2.06, O at 2.10 Å", "the_host_cells_atoms_by_number_of_bonds_in_r2scan": {"O": {"3": 45, "4": 18}, "Sn": {"5": 6, "6": 15}, "Zn": {"3": 1, "4": 16, "5": 4}}, "structure_before_relaxing_made_from_the_r2scan_host": {"lattice_angstrom": [[10.832, 0.157, 0.045], [0.161, 10.828, 0.126], [0.05, 0.124, 10.786]], "positions_angstrom": {"O1": [7.28, -0.57, 0.47], "O2": [10.28, 3.53, 4.04], "O3": [2.62, 6.85, 2.33], "O4": [10.74, 2.54, 8.62], "O5": [5.34, 1.03, 0.39], "O6": [4.28, 2.23, 5.21], "O7": [0.46, 10.65, 7.97], "O8": [9.92, 6.3, 5.51], "O9": [4.39, 8.04, 4.31], "O10": [1.92, 6.47, 4.87], "O11": [2.83, 9.47, 8.55], "O12": [0.17, 2.83, 1.3], "O13": [7.66, 4.17, 1.11], "O14": [9.12, 6.74, 0.62], "O15": [7.57, 5.59, 3.53], "O16": [1.75, 1.35, 4.8], "O17": [0.41, 8.41, 3.28], "O18": [4.75, 5.29, 4.32], "O19": [4.87, 3.87, 10.19], "O20": [6.71, 4.65, 6.32], "O21": [9.94, 0.94, 10.78], "O22": [2.7, 4.18, 1.03], "O23": [7.06, 5.13, 9.09], "O24": [1.08, 6.51, 10.76], "O25": [10.76, 5.83, 2.49], "O26": [5.93, 1.9, 8.03], "O27": [9.7, 0.95, 5.51], "O28": [4.84, 3.27, 2.33], "O29": [9.82, 4.44, -0.44], "O30": [8.26, 7.7, 7.91], "O31": [2.02, 3.95, 3.64], "O32": [3.64, 6.99, 9.78], "O33": [3.99, 10.4, 5.9], "O34": [1.18, 4.23, 6.24], "O35": [2.93, 9.92, 3.08], "O36": [1.48, 7.09, 7.54], "O37": [-1.18, 8.91, 6.09], "O38": [4.21, 9.32, 0.66], "O39": [2.71, 1.56, 2.23], "O40": [9.89, 5.79, 8.17], "O41": [9.67, 9.1, 1.05], "O42": [6.54, 8.41, 2.37], "O43": [10.62, 8.41, 9.11], "O44": [4.95, 7.73, 7.36], "O45": [5.39, 0.21, 3.29], "O46": [6.78, 7.31, 10.35], "O47": [8.55, 10.86, 8.56], "O48": [5.07, 6.04, 1.7], "O49": [1.81, 4.07, 9.32], "O50": [3.94, 4.8, 7.3], "O51": [1.45, 9.39, 5.44], "O52": [8.63, 10.2, 3.62], "O53": [1.51, 9.02, 11.17], "O54": [6.7, 10.35, 6.12], "O55": [0.16, 11.2, 2.95], "O56": [2.75, 1.19, 10.45], "O57": [2.77, 1.43, 7.46], "O58": [6.71, 7.42, 5.26], "O59": [8.24, 1.8, 1.86], "O60": [7.07, 2.43, 4.32], "O61": [7.81, 2.42, 9.65], "O62": [5.51, -0.72, 8.87], "O63": [8.64, 2.92, 6.92], "Sn64": [5.4, 8.87, 5.83], "Sn65": [10.45, 10.08, 4.61], "Sn66": [9.1, 2.76, 0.29], "Sn67": [3.53, 0.73, 3.95], "Sn68": [3.55, 4.93, 2.71], "Sn69": [5.7, 10.12, 1.67], "Sn70": [0.89, 2.21, 3.1], "Sn71": [9.3, 10.88, 1.84], "Sn72": [5.95, 6.79, 3.45], "Sn73": [2.37, 8.17, 3.92], "Sn74": [1.81, 7.9, 9.37], "Sn75": [9.7, 1.3, 7.5], "Sn76": [2.15, 10.49, 6.96], "Sn77": [0.85, 4.44, 0.28], "Sn78": [6.75, 0.69, 9.56], "Sn79": [0.47, 5.12, 4.43], "Sn80": [0.2, 7.51, 1.44], "Sn81": [3.96, 2.6, 11.47], "Sn82": [10.29, 7.51, 7.21], "Sn83": [8.54, 6.44, 9.51], "Zn84": [8.84, 2.72, 4.95], "Zn85": [5.46, 8.07, 9.18], "Zn86": [2.52, 2.88, 5.98], "Zn87": [5.37, 5.97, 6.77], "Zn88": [6.1, 5.05, 0.19], "Zn89": [3.61, 4.97, 9.21], "Zn90": [3.83, 7.4, 0.88], "Zn91": [5.63, 3.63, 4.93], "Zn92": [4.76, 1.12, 6.81], "Zn93": [10.32, 10.14, 9.84], "Zn94": [1.72, 2.03, 9.06], "Zn95": [7.82, 8.21, 0.88], "Zn96": [8.82, 5.42, 2.09], "Zn97": [2.51, 5.79, 6.59], "Zn98": [2.32, 10.43, 1.28], "Zn99": [7.88, -1.35, 7.1], "Zn100": [8.05, 5.95, 5.42], "Zn101": [3.93, 10.55, 9.74], "Zn102": [11.06, 4.34, 8.01], "Zn103": [6.79, 3.03, 2.44], "Zn104": [7.26, 11.3, 4.49], "Ti105": [7.09, 3.52, 8.0]}}, "gap_in_hse06_ev": 2.52, "gap_in_r2scan_ev": 1.28, "levels": [{"charges": "+1/0", "above_valence_edge_in_hse06_ev": 0.95, "below_conduction_edge_in_hse06_ev": 1.57, "above_valence_edge_in_r2scan_ev": 0.11, "notes_on_hse06": ["Here a carrier lies mainly on the film's atoms beyond the defect's first neighbours at charge +1, in a trap that the film has anyway or that the defect made."]}, {"charges": "0/−1", "above_valence_edge_in_hse06_ev": null, "below_conduction_edge_in_hse06_ev": null, "notes_on_hse06": ["Here there is no value, as a carrier is spread over the cell at charge −1."]}, {"charges": "−1/−2", "above_valence_edge_in_hse06_ev": null, "below_conduction_edge_in_hse06_ev": null, "notes_on_hse06": ["Here there is no value, as a carrier is spread over the cell at charge −1 and −2."]}], "states_in_hse06": [{"charge": "+1", "unpaired_electrons": 1, "carriers": "some trapped elsewhere in the film", "lowest_of_the_charges_tried_at_fermi_levels": "below 0.95 eV", "formation_energy_in_r2scan_ev": -4.75, "correction_included_in_hse06_ev": 0.05, "bonds_of_the_added_Ti": "O at 1.80, O at 1.85, O at 1.86, O at 1.95, O at 2.13 Å", "atoms_with_most_spin": [{"atom": "O13", "spin": 0.82, "from_the_added_atom_angstrom": 4.3, "bonds": "Zn at 1.97, Zn at 2.00, Zn at 2.01 Å"}, {"atom": "O15", "spin": 0.14, "from_the_added_atom_angstrom": 5.1, "bonds": "Zn at 1.98, Zn at 2.02, Sn at 2.02 Å"}], "other_minima": [{"uncorrected_energy_over_this_in_hse06_ev": 0.59, "unpaired_electrons": 1}, {"uncorrected_energy_over_this_in_hse06_ev": 0.99, "unpaired_electrons": 1, "carriers": "on or beside the defect"}], "unpaired_electrons_tried_in_either_method": [1], "starts": {"HSE06": 3, "r²SCAN": 14}, "largest_force_ev_per_angstrom": 0.032, "relaxed_positions_of_atoms_that_moved_over_0.15_angstrom": {"O3": [2.34, 7.22, 2.22], "O4": [10.59, 2.62, 8.89], "O7": [0.59, 10.92, 8.09], "O12": [0.41, 2.7, 1.22], "O13": [7.24, 4.46, 1.28], "O14": [8.98, 6.81, 0.45], "O15": [7.61, 5.7, 3.35], "O17": [0.34, 8.43, 3.44], "O21": [10.12, 0.75, 10.84], "O23": [7.15, 4.89, 9.06], "O26": [6.04, 2.03, 7.99], "O29": [9.7, 4.48, 0.03], "O41": [9.69, 9.03, 1.25], "O43": [10.68, 8.48, 8.96], "O46": [6.57, 7.2, 10.27], "O48": [4.84, 6.11, 1.82], "O49": [1.72, 4.1, 9.44], "O53": [1.45, 9.16, 11.03], "O59": [8.38, 1.91, 1.6], "Sn66": [9.5, 2.53, -0.01], "Sn68": [3.66, 4.74, 2.82], "Sn77": [0.84, 4.55, 0.46], "Sn80": [0.39, 7.62, 1.54], "Sn83": [8.37, 6.42, 9.45], "Zn85": [5.32, 8.13, 9.13], "Zn88": [5.84, 5.25, 0.1], "Zn91": [5.76, 3.54, 4.95], "Zn93": [10.63, 10.07, 9.93], "Zn96": [8.9, 5.45, 1.86], "Zn103": [6.84, 2.85, 2.34]}}, {"charge": "0", "unpaired_electrons": 0, "lowest_of_the_charges_tried_at_fermi_levels": "above 0.95 eV", "formation_energy_in_r2scan_ev": -4.64, "bonds_of_the_added_Ti": "O at 1.80, O at 1.83, O at 1.89, O at 1.93, O at 2.11 Å", "unpaired_electrons_tried_in_either_method": [0], "starts": {"HSE06": 1, "r²SCAN": 7}, "largest_force_ev_per_angstrom": 0.044, "relaxed_positions_of_atoms_that_moved_over_0.15_angstrom": {"O23": [7.27, 4.9, 9.01], "O40": [10.03, 5.83, 8.25], "O46": [6.75, 7.15, 10.29]}}, {"charge": "−1", "unpaired_electrons": 1, "carriers": "some spread over the cell", "bonds_of_the_added_Ti": "O at 1.80, O at 1.83, O at 1.89, O at 1.93, O at 2.11 Å", "atoms_with_most_spin": [{"atom": "Sn69", "spin": 0.03, "from_the_added_atom_angstrom": 6.2, "bonds": "O at 1.97, O at 1.98, O at 2.03, O at 2.04, O at 2.11 Å"}], "unpaired_electrons_tried_in_either_method": [1], "starts": {"HSE06": 2, "r²SCAN": 7}, "largest_force_ev_per_angstrom": 0.016, "relaxed_positions_of_atoms_that_moved_over_0.15_angstrom": {"O23": [7.26, 4.9, 9.01], "O40": [10.02, 5.82, 8.23], "O46": [6.75, 7.15, 10.29]}}, {"charge": "−2", "unpaired_electrons": 0, "carriers": "some spread over the cell", "bonds_of_the_added_Ti": "O at 1.80, O at 1.83, O at 1.88, O at 1.94, O at 2.10 Å", "other_minima": [{"uncorrected_energy_over_this_in_hse06_ev": 0.35, "unpaired_electrons": 2}], "unpaired_electrons_tried_in_either_method": [0, 2], "starts": {"HSE06": 4, "r²SCAN": 11}, "largest_force_ev_per_angstrom": 0.023, "relaxed_positions_of_atoms_that_moved_over_0.15_angstrom": {"O23": [7.24, 4.9, 9.01], "O46": [6.75, 7.15, 10.29]}}]}